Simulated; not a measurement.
{"formula": "AuSbF6", "space_group": "P-1", "property": "band gap", "method": {"name": "HSE06, without phonons or spin–orbit coupling, but for the values that name the coupling", "program": "dft", "known_error": "In our tests on 31 oxides and halides of Zn, Cd, Ga, In, Ge, Sn or Sb, HSE06's gap was nearly always narrower than the measured one, by 0.55 eV on average."}, "notes": ["The change that spin–orbit coupling makes to the gap is from HSE06 made self-consistent with it.", "Coordinates of k are in the reciprocal axes of the conventional cell."], "caution": "The crystal's structure or ground state is in some doubt; see the notes after the results.", "structure": {"cell": {"a": 5.045, "b": 4.987, "c": 6.756, "alpha": 60.6, "beta": 76.05, "gamma": 62.41}, "sites": [["Au", "1a", 0, 0, 0], ["Sb", "1f", 0.5, 0, 0.5], ["F", "2i", 0.2156, 0.1073, 0.3084], ["F", "2i", 0.1811, 0.2103, 0.6747], ["F", "2i", 0.5232, 0.4157, 0.3031]], "relaxed_in": "r²SCAN", "starting_structure": "a calculated one, made by putting other elements into a structure from the Materials Project or the Crystallography Open Database and relaxing it with the learned potential PET-OMat"}, "values": {"band_gap_eV": 2.97, "gap_type": "indirect", "valence_top_at": "zone-boundary point k = (0, 0.5, 0)", "conduction_bottom_at": "Γ", "least_direct_gap_eV": 3.11, "least_direct_gap_at": "Γ", "band_gap_with_spin_orbit_eV": 2.72, "least_direct_gap_with_spin_orbit_eV": 2.87}, "ground_state": {"method": "r²SCAN", "program": "dft", "energy_above_hull_meV_per_atom": 50, "band_gap_eV": 1.84, "band_gap_with_spin_orbit_eV": 1.6, "magnetic_order": "none"}, "notes_on_the_results": {"notes": ["The remaining notes are on the crystal's structure and ground state.", "The crystal's relaxation moved far from the starting structure."]}, "run_times": {"this_property": ["HSE06 single point with band energies (8 atoms, 75 k-points, bands at 7 k-points): 15 s on 16 vCPUs (AMD EPYC).", "HSE06 single point (8 atoms, 40 k-points): 7 s on 16 vCPUs (AMD EPYC).", "HSE06+SOC single point (8 atoms, 40 k-points): 55 s on 16 vCPUs (AMD EPYC).", "Together these used 21 vCPU-minutes."]}}